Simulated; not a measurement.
{"formula": "InAl3P4", "space_group": "P-43m", "property": "a dopant's or impurity's charge states, levels and formation energy", "of": {"defect": "Ag on In's site"}, "series": ["Guests on In's site in InAl3P4 (P-43m)", "Ag on In's site in different crystals"], "results": {"r²SCAN": {"method": {"name": "r²SCAN supercell at one k-point, searched from several starting structures in PBEsol, corrected for its size, and set against HSE06's band edges, with the energies of the states that are stable or nearly so from a larger supercell of 96 atoms", "program": "VASP 6.6.1 for the supercells and the alignment of the band edges, and our DFT code for the host's permittivities, gap in HSE06 and competing phases, with our own scripts for the search, the relaxations and the size correction", "known_error": "As it's run here, against 33 measured levels of 4d and 5d metals on a site (21 in Si or Ge), this method was 0.18 eV off on average, or 14% of the gap (35% at worst), and mostly too high, where guessing mid-gap is 26% off. Any that it didn't find in the gap (5) count as at its edge. That passed our mark. The tests of the method as it's run here weren't blind: the calculation, and our rules for which values count, were refined after results on those cases had been seen, though nothing was fitted to them. Localised holes have come out as much as 0.8 eV too deep, which for Zn in Ga₂O₃ was 108% of the measured depth. Formation energies were checked only for 8 interstitial 3d metals in Si, and were 0.43 eV (16%) from measured ones on average, and mostly too low.", "formation_energies": "They are VASP's, all shifted by under 0.01 eV, which is our DFT code's difference from it on single points at a charge of −2, each with its own elements. That is because VASP's PAW files here are lighter."}, "values": {"host_band_gap_in_HSE06_eV": 2.4, "stable_charges": [1, 0, -1, -2], "transition_levels": [{"charges": "+1/0", "above_valence_band_eV": 0.31, "below_conduction_band_eV": 2.1}, {"charges": "0/-1", "above_valence_band_eV": null, "below_conduction_band_eV": null}, {"charges": "-1/-2", "rests_on": "the carrier's orbital in the distorted cell without it, which avoids self-interaction", "above_valence_band_eV": 1.41, "below_conduction_band_eV": 0.99, "kind": "hole localised at the defect"}], "formation_energy_with_fermi_level_at_valence_band_top_eV": {"+2": 2.52, "+1": 1.83, "0": 2.13, "-1": 2.93, "-2": 4.35}, "formation_energy_with_fermi_level_in_mid_gap_eV": 1.73, "growth_for_these_energies": {"favours_the_defect": "most", "chemical_potentials_from_elements_at_0_K_eV": {"Ag": 0.0, "In": -0.68}, "in_equilibrium_with": ["the phases into which the crystal would decompose, in its place", "elemental Ag", "solid Ag₃P₁₁ from the Materials Project", "solid InP from the Materials Project"]}, "unpaired_electrons": {"+1": null, "0": null, "-1": 1, "-2": 0}}, "bader_charges": {"method": "Bader's partition of r²SCAN's density in our DFT code, on VASP's structures and spins, in units of e. They are usually much smaller than formal charges.", "by_the_cell's_charge": {"+1": {"guest": 0.21, "atom_that_it_replaces": 0.95, "nearest_neighbours": [{"element": "P", "count": 4, "mean_charge": -1.6, "in_the_perfect_crystal": -1.89}]}, "0": {"guest": 0.19, "atom_that_it_replaces": 0.95, "nearest_neighbours": [{"element": "P", "count": 4, "mean_charge": -1.73, "in_the_perfect_crystal": -1.89}]}, "−2": {"guest": 0.11, "atom_that_it_replaces": 0.95, "nearest_neighbours": [{"element": "P", "count": 4, "mean_charge": -1.98, "in_the_perfect_crystal": -1.89}]}}}, "second_code": {"method": "Our DFT code repeated the stable states in r²SCAN as single points on VASP's structures and spins, with its own PAW files and its own energies of the elements. It then searched each for a lower electronic state, with the spin free and the atoms held. The structures, the band edges, any change in a larger supercell and any hydrogen-like estimate are taken from the first calculation, so those aren't checked. For a localised carrier only the closed shell at its structure was repeated, since its energy is taken from that.", "levels_above_valence_band": {"(+1/0)": {"VASP_eV": 0.31, "dft_eV": 0.3, "difference_as_percent_of_the_gap": -0.3}, "(−1/−2)": {"VASP_eV": 1.41, "dft_eV": 1.4, "difference_as_percent_of_the_gap": -0.4}}, "formation_energy_from_the_elements_in_mid_gap": {"VASP_eV": 2.41, "dft_eV": 2.41, "difference_as_percent": 0.1}, "search_by_charge": {"+1": "It found no state more than 0.05 eV lower.", "0": "It found no state more than 0.05 eV lower.", "−2": "It found no state more than 0.05 eV lower."}}}, "HSE06": {"method": {"name": "HSE06 supercell at one k-point, with the atoms relaxed from where r²SCAN left them after a search in PBEsol, and corrected for its size, with r²SCAN's changes of energy in a larger supercell of 96 atoms", "program": "Our DFT code, after the semilocal runs in VASP 6.6.1, with our own scripts for the search, the relaxations and the size correction", "known_error": "As it's run here, against 33 measured levels of 4d and 5d metals on a site (21 in Si or Ge), this method was 0.12 eV off on average, or 10% of the gap (32% at worst), and mostly too high, where guessing mid-gap is 26% off. Any that it didn't find in the gap (6) count as at its edge. That passed our mark. The tests of the method as it's run here weren't blind: the calculation, and our rules for which values count, were refined after results on those cases had been seen, though nothing was fitted to them. It usually binds a localised hole less deeply than the study in r²SCAN does."}, "values": {"host_band_gap_eV": 2.4, "stable_charges": [1, 0, -1, -2], "transition_levels": [{"charges": "+1/0", "above_valence_band_eV": 0.21, "below_conduction_band_eV": 2.2}, {"charges": "0/-1", "above_valence_band_eV": 0.73, "below_conduction_band_eV": 1.67}, {"charges": "-1/-2", "above_valence_band_eV": 1.22, "below_conduction_band_eV": 1.18}], "capture_of_a_carrier": {"charge_before": -1, "captures": "electron", "zero_phonon_line_eV": 1.18, "relaxation_energy_eV": 0.2, "mean_phonon_energy_meV": 37, "huang_rhys_factor": 5.5, "classical_barrier_to_nonradiative_capture_eV": 1.19, "emission_peak_if_radiative_eV": 0.98, "emission_width_at_300_K_eV": 0.26}}}, "DD-RSH-CAM": {"method": {"name": "DD-RSH-CAM supercell at one k-point, with the atoms relaxed from where r²SCAN left them after a search in PBEsol, and corrected for its size, with r²SCAN's changes of energy in a larger supercell of 96 atoms", "program": "Our DFT code, after the semilocal runs in VASP 6.6.1, with our own scripts for the search, the relaxations and the size correction", "known_error": "As it's run here, against 31 measured levels of 4d and 5d metals on a site (21 in Si or Ge), this method was 0.17 eV off on average, or 13% of the gap (32% at worst), and mostly too high, where guessing mid-gap is 25% off. Any that it didn't find in the gap (6) count as at its edge. That passed our mark. It gave no value for 2 more. The tests of the method as it's run here weren't blind: the calculation, and our rules for which values count, were refined after results on those cases had been seen, though nothing was fitted to them. Localised holes have come out over 1 eV too deep, which for Li in MgO is over 150% of the measured depth."}, "values": {"host_band_gap_eV": 2.55, "stable_charges": [1, 0, -1, -2], "transition_levels": [{"charges": "+1/0", "above_valence_band_eV": 0.34, "below_conduction_band_eV": 2.21}, {"charges": "0/-1", "above_valence_band_eV": 0.84, "below_conduction_band_eV": 1.71}, {"charges": "-1/-2", "above_valence_band_eV": 1.3, "below_conduction_band_eV": 1.25}], "capture_of_a_carrier": {"charge_before": -1, "captures": "electron", "zero_phonon_line_eV": 1.25, "relaxation_energy_eV": 0.2, "mean_phonon_energy_meV": 37, "huang_rhys_factor": 5.4, "classical_barrier_to_nonradiative_capture_eV": 1.39, "emission_peak_if_radiative_eV": 1.05, "emission_width_at_300_K_eV": 0.26}}}}, "agreement": "The functionals r²SCAN, HSE06 and DD-RSH-CAM agree that this defect can turn positive (a donor level) or negative (an acceptor level), and that it is stable at a charge of +1, 0, −1 and −2. A level counts here however deep it is, and needn't dope the crystal. Of the levels that can be compared, (−1/−2) differs most: r²SCAN, HSE06 and DD-RSH-CAM put it 59%, 51% and 51% of the way up their gaps, and differ by 8% of the gap. Levels that aren't settled in r²SCAN are left out of this comparison, and may differ more. These results aren't independent: the hybrids start from r²SCAN's structures and spins, or from each other's, and try no other charge, and r²SCAN takes HSE06's band edges.", "formation_energy_from_the_elements_in_mid_gap": {"about": "The guest comes from its element at 0 K, and any atom that it replaces returns to its own, so no compound limits their chemical potentials. The Fermi level is in the middle of HSE06's gap, and each method has its own lowest charge there. The elements have r²SCAN's structures and magnetic orders in each method, but for weak moments and moves worth under 0.05 eV, and any change that r²SCAN found in a larger supercell is added in each. Unless it's noted otherwise, the r²SCAN and rev-vdW-DF2 values are VASP's, shifted by our DFT code's difference from it on single points in r²SCAN. The HSE06 value comes from the same code and supercells as its levels, with no dispersion forces. The rev-vdW-DF2 value comes from single points in VASP on r²SCAN's structures and spins, at each charge within 0.5 eV of the lowest in r²SCAN. HSE06's and rev-vdW-DF2's formation energies haven't been checked against measurements.", "r²SCAN": {"program": "VASP, shifted towards our DFT code", "charge": -1, "energy_eV": 2.41}, "HSE06": {"program": "our DFT code", "charge": -1, "energy_eV": 2.47, "by_charge_with_fermi_level_at_valence_band_top_eV": {"+1": 2.74, "0": 2.94, "−1": 3.67, "−2": 4.89}}, "rev-vdW-DF2": {"no_value": "In r²SCAN the state in mid-gap has a localised carrier that this functional isn't expected to hold, so it wasn't run."}, "agreement": {"on_the_sign": "they agree", "spread_eV": 0.06, "spread_as_percent_of_the_mean_size": 2}}, "explaining_quantities": {"about": "These are for the first supercell, and the charges that came out stable, except those whose energy is only an estimate. Each functional relaxes from the last one's structure, and stops once it's predicted to gain under 8 meV more (16 in r²SCAN, after its first step), so distances may be a few hundredths of an Å off its own minimum, or still the last one's. One k-point can split bonds that should be equal, by as much as 6% for a soft centre in a narrow gap, and so a splitting of that size doesn't show a real distortion. A guest's move off its site may be false too. Orbitals are Kohn–Sham ones at the supercell's one k-point, which misses the band edges, and count from that functional's own valence-band top with no correction for the cell's charge, so they aren't transition levels. The nearest atoms needn't all be bonded.", "host_band_edges_on_r²SCAN's_structure_with_the_mean_potentials_aligned": {"r²SCAN": {"valence_band_top_eV": 0.0, "conduction_band_bottom_eV": 2.06}, "HSE06": {"valence_band_top_eV": -0.28, "conduction_band_bottom_eV": 2.12}}, "host_static_permittivity_in_r²SCAN_principal_values": [10.2, 10.2, 10.2], "r²SCAN": {"moments_and_shares": "within VASP's atomic spheres", "nearest_atoms_of_the_replaced_atom_Å": {"P": [2.52, 2.52, 2.52, 2.52]}, "by_charge": {"+1": {"is_settled": false, "nearest_atoms_Å": {"P": [2.49, 2.5, 2.5, 2.5]}, "guest_off_its_site_Å": 0.01, "largest_move_of_a_host_atom_Å": 0.05, "the_cell's_moment_μB": 3, "moment_on_the_guest_μB": 0.33, "highest_filled_orbital": {"eV": -0.32, "percent_on_the_guest": 15}, "lowest_empty_orbital": {"eV": 0.19, "percent_on_the_guest": 25}}, "0": {"is_settled": false, "nearest_atoms_Å": {"P": [2.45, 2.46, 2.51, 2.51]}, "guest_off_its_site_Å": 0.08, "largest_move_of_a_host_atom_Å": 0.09, "the_cell's_moment_μB": 2, "moment_on_the_guest_μB": 0.25, "highest_filled_orbital": {"eV": 0.1, "percent_on_the_guest": 26}, "lowest_empty_orbital": {"eV": 0.46, "percent_on_the_guest": 27}}, "-1": {"nearest_atoms_Å": {"P": [2.47, 2.47, 2.47, 2.47]}, "guest_off_its_site_Å": 0.01, "largest_move_of_a_host_atom_Å": 0.09, "percent_of_the_trapped_carrier_on_the_guest": 36}, "-2": {"nearest_atoms_Å": {"P": [2.47, 2.47, 2.48, 2.48]}, "guest_off_its_site_Å": 0.0, "largest_move_of_a_host_atom_Å": 0.06, "the_cell's_moment_μB": 0, "highest_filled_orbital": {"eV": 0.62, "percent_on_the_guest": 35}, "lowest_empty_orbital": {"eV": 2.58, "percent_on_the_guest": 2}}}}, "HSE06": {"moments_and_shares": "Hirshfeld's and Voronoi's, in our DFT code", "nearest_atoms_of_the_replaced_atom_Å": {"P": [2.52, 2.52, 2.52, 2.52]}, "by_charge": {"+1": {"nearest_atoms_Å": {"P": [2.51, 2.51, 2.51, 2.51]}, "guest_off_its_site_Å": 0.01, "largest_move_of_a_host_atom_Å": 0.05, "the_cell's_moment_μB": 3, "moment_on_the_guest_μB": 0.46, "highest_filled_orbital": {"eV": -0.4, "percent_on_the_guest": 7}, "lowest_empty_orbital": {"eV": 0.58, "percent_on_the_guest": 15}}, "0": {"nearest_atoms_Å": {"P": [2.45, 2.46, 2.52, 2.53]}, "guest_off_its_site_Å": 0.08, "largest_move_of_a_host_atom_Å": 0.09, "the_cell's_moment_μB": 2, "moment_on_the_guest_μB": 0.34, "highest_filled_orbital": {"eV": 0.07, "percent_on_the_guest": 14}, "lowest_empty_orbital": {"eV": 0.84, "percent_on_the_guest": 16}}, "-1": {"nearest_atoms_Å": {"P": [2.47, 2.47, 2.48, 2.48]}, "guest_off_its_site_Å": 0.02, "largest_move_of_a_host_atom_Å": 0.09, "the_cell's_moment_μB": 1, "moment_on_the_guest_μB": 0.2, "highest_filled_orbital": {"eV": 0.32, "percent_on_the_guest": 16}, "lowest_empty_orbital": {"eV": 0.99, "percent_on_the_guest": 19}}, "-2": {"nearest_atoms_Å": {"P": [2.47, 2.48, 2.48, 2.48]}, "guest_off_its_site_Å": 0.01, "largest_move_of_a_host_atom_Å": 0.07, "the_cell's_moment_μB": 0, "highest_filled_orbital": {"eV": 0.51, "percent_on_the_guest": 18}, "lowest_empty_orbital": {"eV": 2.95, "percent_on_the_guest": 1}}}}, "DD-RSH-CAM": {"moments_and_shares": "Hirshfeld's and Voronoi's, in our DFT code", "nearest_atoms_of_the_replaced_atom_Å": {"P": [2.52, 2.52, 2.52, 2.52]}, "by_charge": {"+1": {"nearest_atoms_Å": {"P": [2.52, 2.52, 2.53, 2.53]}, "guest_off_its_site_Å": 0.0, "largest_move_of_a_host_atom_Å": 0.05, "the_cell's_moment_μB": 3, "moment_on_the_guest_μB": 0.42, "highest_filled_orbital": {"eV": -0.41, "percent_on_the_guest": 6}, "lowest_empty_orbital": {"eV": 0.81, "percent_on_the_guest": 14}}, "0": {"nearest_atoms_Å": {"P": [2.46, 2.47, 2.53, 2.54]}, "guest_off_its_site_Å": 0.07, "largest_move_of_a_host_atom_Å": 0.1, "the_cell's_moment_μB": 2, "moment_on_the_guest_μB": 0.31, "highest_filled_orbital": {"eV": 0.1, "percent_on_the_guest": 13}, "lowest_empty_orbital": {"eV": 1.06, "percent_on_the_guest": 14}}, "-1": {"nearest_atoms_Å": {"P": [2.48, 2.48, 2.49, 2.49]}, "guest_off_its_site_Å": 0.02, "largest_move_of_a_host_atom_Å": 0.09, "the_cell's_moment_μB": 1, "moment_on_the_guest_μB": 0.18, "highest_filled_orbital": {"eV": 0.32, "percent_on_the_guest": 14}, "lowest_empty_orbital": {"eV": 1.18, "percent_on_the_guest": 17}}, "-2": {"nearest_atoms_Å": {"P": [2.48, 2.49, 2.49, 2.49]}, "guest_off_its_site_Å": 0.01, "largest_move_of_a_host_atom_Å": 0.07, "the_cell's_moment_μB": 0, "highest_filled_orbital": {"eV": 0.49, "percent_on_the_guest": 16}, "lowest_empty_orbital": {"eV": 3.11, "percent_on_the_guest": 1}}}}}, "structure": {"host": {"relaxed_in": "r²SCAN", "relaxed_by": "our DFT code", "cell": {"a": 5.579}, "sites": [["In", "1a", 0, 0, 0], ["Al", "3c", 0, 0.5, 0.5], ["P", "4e", 0.261, 0.261, 0.261]], "starting_structure": "an ordered model of a disordered alloy, made by putting other elements into a structure from the Materials Project or the Crystallography Open Database and relaxing it with the learned potential PET-OMat"}, "defect_in_r²SCAN": {"supercell_vectors_Å": [[-5.579, -5.579, 5.579], [-5.579, 5.579, 5.579], [-5.579, 0.0, -11.159]], "the_16_nearest_atoms_from_the_guest_by_charge_Å": {"+1, not settled": [["P", 1.45, 1.44, 1.44], ["P", -1.44, 1.44, -1.44], ["P", 1.44, -1.44, -1.45], ["P", -1.45, -1.44, 1.44], ["Al", 0.04, -2.78, 2.78], ["Al", -0.04, -2.78, -2.79], ["Al", -2.78, -2.78, -0.04], ["Al", -0.03, 2.79, 2.78], ["Al", 2.79, -2.78, 0.03], ["Al", 0.03, 2.78, -2.79], ["Al", 2.8, -0.03, 2.78], ["Al", -2.79, 2.79, 0.03], ["Al", -2.79, 0.03, 2.79], ["Al", -2.79, -0.03, -2.79], ["Al", 2.79, 2.79, -0.04], ["Al", 2.79, 0.03, -2.8]], "0, not settled": [["P", 1.5, -1.3, -1.44], ["P", -1.5, -1.3, 1.45], ["P", -1.46, 1.49, -1.39], ["P", 1.46, 1.49, 1.4], ["Al", 0.0, -2.65, -2.74], ["Al", 0.0, -2.65, 2.74], ["Al", -2.8, -2.68, 0.02], ["Al", 2.8, -2.68, -0.01], ["Al", -2.8, 0.06, -2.76], ["Al", 2.8, 0.06, 2.77], ["Al", 0.01, 2.83, -2.74], ["Al", -0.01, 2.83, 2.75], ["Al", 2.82, 0.09, -2.8], ["Al", -2.82, 0.09, 2.81], ["Al", 2.8, 2.86, -0.03], ["Al", -2.8, 2.86, 0.04]], "-1": [["P", 1.44, 1.37, 1.46], ["P", -1.46, 1.36, -1.45], ["P", -1.46, -1.38, 1.45], ["P", 1.44, -1.38, -1.46], ["Al", 2.75, 2.73, 0.02], ["Al", -0.02, 2.73, -2.76], ["Al", 2.76, -2.73, -0.03], ["Al", -2.76, 2.73, -0.01], ["Al", 0.02, 2.73, 2.76], ["Al", -0.02, -2.74, 2.76], ["Al", 0.01, -2.74, -2.77], ["Al", -2.78, -2.74, 0.02], ["Al", 2.78, 0.02, 2.8], ["Al", 2.8, -0.03, -2.8], ["Al", -2.8, 0.01, -2.8], ["Al", -2.82, -0.02, 2.79]], "-2": [["P", 1.42, -1.43, -1.43], ["P", -1.42, -1.43, 1.43], ["P", -1.43, 1.43, -1.43], ["P", 1.43, 1.43, 1.43], ["Al", -2.75, 0.04, -2.76], ["Al", 2.76, -0.04, -2.76], ["Al", 2.75, 2.76, 0.04], ["Al", -2.75, 2.76, -0.03], ["Al", -0.03, 2.76, -2.75], ["Al", 2.75, 0.04, 2.76], ["Al", 0.02, 2.76, 2.76], ["Al", -2.76, -0.04, 2.76], ["Al", 2.76, -2.77, -0.05], ["Al", -2.76, -2.77, 0.05], ["Al", 0.05, -2.77, -2.76], ["Al", -0.05, -2.77, 2.77]]}}}, "notes": {"on all the methods": ["Charges from +4 to −4 were calculated, in a supercell of 48 atoms whose images lie 9.7 Å apart. There, at one mean-value k-point, away from Γ, VASP relaxed 52 defect structures with PBEsol, and then, with r²SCAN, the best at each charge that the defect held. A relaxation stops, often at its first step in the second functional, once it is predicted to gain under 4 meV more in the first or 8 meV in the second (16 after its first step), and that gain is counted. One that runs out of steps may have up to 50 meV left. The size correction (after Kumagai and Oba) uses a static permittivity of 10.2. Of the structures in PBEsol, 24 began from random distortions, at charges of +1, 0, −1 and −2. Where PBEsol left other forms near the best there, the lowest few were relaxed in r²SCAN too. That stage found no clearly lower state that is counted.", "Only the nearest neighbours are listed, so longer bonds may be left out.", "Every value leaves out spin–orbit coupling, which in r²SCAN narrows the host's gap by 0.04 eV (2%).", "The host was relaxed with its symmetry kept. On a coarser k-mesh that both codes took, VASP's gap with the supercell's PAW files differs from our DFT code's in HSE06 by +0.001 eV (+0.1%), and in DD-RSH-CAM by +0.004 eV (+0.1%).", "DD-RSH-CAM's share of exact exchange comes from the electronic permittivity in r²SCAN, and wasn't made self-consistent. Fitted to the screening in the random-phase approximation on r²SCAN's bands, its inverse range is 1.23 Å⁻¹.", "The search can still miss a lower structure. In 91 settled defects of a random sample, twelve further random starting structures at each charge that they held lowered the least energy at some Fermi level by over 0.1 eV in 11, in r²SCAN's first supercell. The median of those falls was 0.4 eV (17% of the gap), and the largest 1.9 eV. Counting unstable charges too, 27 of 424 states fell by over 0.1 eV. This record's values include no such further random structures.", "To scale any error here, 0.1 eV is 4.2% of this crystal's gap in HSE06. The tests and other runs of ours that the methods' notes cite mostly used earlier builds of the programs."], "on r²SCAN": ["Aligned by the mean electrostatic potential, HSE06's valence-band top lies 0.28 eV below r²SCAN's, and its conduction-band bottom 0.06 eV above r²SCAN's, whose gap is 2.06 eV with the supercell's settings. Unless it is said below, a deep level stays put while those edges move, so its depth changes by that edge's shift.", "With r²SCAN, VASP also relaxed the states that are stable or nearly so in a larger supercell, of 96 atoms whose images lie 13.7 Å apart, and corrected them likewise. That changed their energies by −0.14 eV at +1, −0.11 eV at 0, −0.02 eV at −1, −0.09 eV at −1 with the hole trapped and −0.04 eV at −2. The results include those changes, while the structures and the relaxation that follows a capture are the first cell's. Any other charge takes the change of the nearest one that was repeated without a trapped carrier. Counting from the valence-band top, the first cell alone gave (+1/0) at 0.27 eV; (0/−1) unsettled at 0.78 eV; (−1/−2) at 1.37 eV.", "The level (0/−1) isn't settled, since if the localised hole comes out too deep, it comes out too near the valence band. The crossing (0/−2) doesn't depend on that, and lies 1.11 eV above the valence-band top. At the level (−1/−2) the hole is localised on a single Ag (one with 4 P neighbours). Its energy is taken from the orbital that it empties, in the distorted cell with that orbital filled, since r²SCAN would spread it out, and moves with the valence-band top from r²SCAN to HSE06.", "At a charge of −2, it has 4 P at 2.48 Å, where In had 4 P at 2.52 Å. At a charge of 0, with two unpaired electrons and 68% of the atoms' spin on one Ag and three P, it has 4 P at 2.45 to 2.51 Å, where In had 4 P at 2.52 Å. At a charge of +1, with three unpaired electrons and 75% of the atoms' spin on one Ag and four P, it has 4 P at 2.50 Å, where In had 4 P at 2.52 Å. At a charge of −1 the defect has the localised hole. 36% of its orbital is on one Ag, with 43% in all on four P nearby. The Ag's 4 bonds to P, of 2.48 Å, shorten by 0.01 Å.", "These energies put the crystal 12 meV per atom above its competing phases of other formulas, which is within the functional's error, so it is taken as level with them, which narrows the chemical potentials' range or fixes them.", "The following capture's numbers are only for information, and aren't settled, since the carrier is loosely trapped, and in an earlier test in GaN such a one's emission came out 0.8 eV too low, or 23% of its gap. At a charge of −1 the defect can capture an electron from the conduction-band bottom, which frees 0.99 eV. The atoms then move, by 1.5 amu^½ Å in mass-weighted distance, and give 0.17 eV to phonons, so the emission peaks at 0.82 eV. Of that relaxation, 0.06 eV is the correction for the cell's size, mostly for the ions' polarisation beyond it. The motion and its forces are only those within the cell. By the forces that set off that motion, the phonons' mean energy is 37 meV, and so the Huang–Rhys factor is 4.7. That makes the band 0.19 eV wide at half its height in the cold, and 0.24 eV at 300 K. The two states' parabolas cross 0.97 eV up, which is the classical barrier to capture without light. Any error in HSE06's gap passes into these energies.", "Where Ag has a partly filled d or f shell, its levels are less sure, since r²SCAN misplaces such a shell. The spin isn't settled, since in the first supercell, with one unpaired electron the charge of +1 lies only about 0.09 eV higher than with three; and with no unpaired electrons the charge of 0 lies only about 0.07 eV higher than with two.", "These numbers aren't settled, and are only for information. With the Fermi level at the valence-band top, the formation energy came out at 3.63 eV at a charge of +3. Counted from the valence-band top, the runs put the level (0/−1) at 0.80 eV.", "With the Fermi level at the valence-band top, the formation energy is 4.83 eV at a charge of +4. By these runs that charge is never stable, and in a larger cell the defect may not keep it.", "With the Fermi level less than 0.23 eV below the conduction-band bottom its energy is below zero, so it would form until it had pushed the Fermi level back.", "At a charge of +2, where it isn't stable, the last carriers may be the band's own, which only so small a cell holds near the defect. In GaN, two holes that spread as far over their neighbours as this one still came out about 0.2 eV too deep, or 6% of its gap, in the larger supercell. HSE06 often makes so wide a gap too narrow, by a few tenths of an eV or, in the widest, by over 2 eV, so levels may lie further from one edge or both than is given, and one just inside the true gap may be missed. The edges' error also passes into the formation energies of charged states, and of those with a shallow or localised carrier.", "The chemical potentials rest on energies at 0 K in r²SCAN, by our DFT code, of the elements, the host and any competing phases, each relaxed within its symmetry and searched for lower magnetic states in small cells. Those phases were picked from lists of known and predicted crystals by earlier calculations and learned potentials' estimates, so one may have been missed. Unmeasured cells that seem to be only the host with a little of the guest weren't counted."], "on HSE06": ["Our DFT code then relaxed the perfect cell and eleven of the defect's structures in HSE06, on the same lattice. The perfect cell's atoms moved by up to 0.01 Å, which gained 0.00 eV, and the defect's structures were given the same moves beforehand. The valence-band top and the gap of 2.40 eV are HSE06's by our DFT code for the crystal's own cell, whose atoms were relaxed likewise, but on a k-mesh and with its symmetry kept. That hardly changed the gap.", "At each structure's end our DFT code searched for a lower electronic state, with the net spin free. The atoms were held in that search, so it can miss a state that is lower only once they have moved. For the states that count it found none more than 0.03 eV lower.", "With r²SCAN, VASP also relaxed the states that are stable or nearly so in a larger supercell, of 96 atoms whose images lie 13.7 Å apart, and corrected them likewise. That changed their energies by −0.14 eV at +1, −0.11 eV at 0, −0.09 eV at −1 and −0.04 eV at −2. HSE06 wasn't run in that cell, and its energies at those charges are given the same changes. Any other charge takes the change of the nearest one that was repeated without a trapped carrier. Where its own hole is spread and not trapped, that state takes the change of the one without it.", "As the Fermi level rises through the gap, the defect's charge goes from +1 to 0, then −1, then −2. (+1/0) lies 0.21 eV above the valence-band top and 2.20 eV below the conduction-band bottom. (0/−1) lies 0.73 eV above the valence-band top and 1.67 eV below the conduction-band bottom. (−1/−2) lies 1.22 eV above the valence-band top and 1.18 eV below the conduction-band bottom.", "Counting from the valence-band top, the study from r²SCAN's energies, in the same gap, has (+1/0) at 0.31 eV; (0/−1) unsettled at 0.80 eV; (−1/−2) at 1.41 eV. That study's energy at a charge of −1 isn't plain r²SCAN's, whose self-interaction tends to spread a carrier. The trapped hole's energy is taken from its orbital, as calculated in the same structure without that carrier.", "At a charge of −2, it has 4 P at 2.48 Å, where In had 4 P at 2.52 Å. At a charge of −1, with one unpaired electron and 71% of the atoms' spin on one Ag and four P, it has 4 P at 2.48 Å, where In had 4 P at 2.52 Å. At a charge of 0, with two unpaired electrons and 70% of the atoms' spin on four P and one Ag, it has 4 P at 2.45 to 2.53 Å, where In had 4 P at 2.52 Å. At a charge of +1, with three unpaired electrons and 69% of the atoms' spin on one Ag and four P, it has 4 P at 2.51 Å, where In had 4 P at 2.52 Å.", "The defect's own relaxation in HSE06 gained 0.04 eV at +4, 0.03 eV at +3, 0.06 eV at +2, 0.01 eV at +1, 0.01 eV at 0, 0.00 eV at −1 and 0.01 eV at −2. With self-interaction taken out, the study in r²SCAN traps a hole 1.41 eV from the valence-band top, at a charge of −1. Methods can differ by half an eV or more on such a carrier, even on one structure.", "At a charge of −1 the defect can capture an electron from the conduction-band bottom, which frees 1.18 eV. The atoms then move, by 1.8 amu^½ Å in mass-weighted distance, and give 0.20 eV to phonons, so the emission peaks at 0.98 eV. Of that relaxation, 0.06 eV is the correction for the cell's size, mostly for the ions' polarisation beyond it. The motion and its forces are only those within the cell. By the forces that set off that motion, the phonons' mean energy is 37 meV, and so the Huang–Rhys factor is 5.5. That makes the band 0.20 eV wide at half its height in the cold, and 0.26 eV at 300 K. The two states' parabolas cross 1.2 eV up, which is the classical barrier to capture without light. Any error in HSE06's gap passes into these energies. Stiff modes rule the phonons' mean energy, so the Huang–Rhys factor is a lower bound. This isn't the light of a transition within Ag's own d or f shells, which wasn't calculated. This hybrid's light, as it's calculated here, wasn't checked against measurement.", "Where Ag has a partly filled d or f shell, its levels are less sure, since its starting structures and spins come from semilocal functionals, and a hybrid too can misplace such a shell.", "HSE06 often makes so wide a gap too narrow, by a few tenths of an eV or, in the widest, by over 2 eV, so levels may lie further from one edge or both than is given, and one just inside the true gap may be missed.", "The search can miss holes that are trapped on separate anions, and the hybrid was given a further start for them only where its notes say so, on one choice of atoms. So a state with several holes may lie lower than any here, by some tenths of an eV or more, which would move or add levels on the valence band's side."], "on DD-RSH-CAM": ["Our DFT code then relaxed the perfect cell and eleven of the defect's structures in DD-RSH-CAM, on the same lattice. The perfect cell's atoms hardly moved. The valence-band top and the gap of 2.55 eV are DD-RSH-CAM's by our DFT code for the crystal's own cell, whose atoms were relaxed likewise, but on a k-mesh and with its symmetry kept. That hardly changed the gap. DD-RSH-CAM's share of exact exchange falls from 100% at short range to 13% at long range, which is the inverse of the crystal's electronic permittivity, and is half way between at 0.4 Å.", "At each structure's end our DFT code searched for a lower electronic state, with the net spin free. The atoms were held in that search, so it can miss a state that is lower only once they have moved. For the states that count it found none more than 0.03 eV lower.", "With r²SCAN, VASP also relaxed the states that are stable or nearly so in a larger supercell, of 96 atoms whose images lie 13.7 Å apart, and corrected them likewise. That changed their energies by −0.14 eV at +1, −0.11 eV at 0, −0.09 eV at −1 and −0.04 eV at −2. DD-RSH-CAM wasn't run in that cell, and its energies at those charges are given the same changes. Any other charge takes the change of the nearest one that was repeated without a trapped carrier. Where its own hole is spread and not trapped, that state takes the change of the one without it.", "As the Fermi level rises through the gap, the defect's charge goes from +1 to 0, then −1, then −2. (+1/0) lies 0.34 eV above the valence-band top and 2.21 eV below the conduction-band bottom. (0/−1) lies 0.84 eV above the valence-band top and 1.71 eV below the conduction-band bottom. (−1/−2) lies 1.30 eV above the valence-band top and 1.25 eV below the conduction-band bottom.", "Counting from the valence-band top, the study from r²SCAN's energies, in HSE06's gap of 2.4 eV, has (+1/0) at 0.31 eV; (0/−1) unsettled at 0.80 eV; (−1/−2) at 1.41 eV. That puts (+1/0) 2.10 eV and (−1/−2) 0.99 eV below HSE06's conduction-band bottom. That study's energy at a charge of −1 isn't plain r²SCAN's, whose self-interaction tends to spread a carrier. The trapped hole's energy is taken from its orbital, as calculated in the same structure without that carrier.", "At a charge of −2, it has 4 P at 2.49 Å, where In had 4 P at 2.52 Å. At a charge of −1, with one unpaired electron and 71% of the atoms' spin on one Ag and four P, it has 4 P at 2.49 Å, where In had 4 P at 2.52 Å. At a charge of 0, with two unpaired electrons and 70% of the atoms' spin on four P and one Ag, it has 4 P at 2.46 to 2.54 Å, where In had 4 P at 2.52 Å. At a charge of +1, with three unpaired electrons and 69% of the atoms' spin on one Ag and four P, it has 4 P at 2.53 Å, where In had 4 P at 2.52 Å.", "The defect's own relaxation in DD-RSH-CAM gained 0.08 eV at +4, 0.06 eV at +3, 0.08 eV at +2, 0.02 eV at +1, 0.01 eV at 0, 0.00 eV at −1 and 0.00 eV at −2. With self-interaction taken out, the study in r²SCAN traps a hole 1.41 eV from the valence-band top, at a charge of −1. Methods can differ by half an eV or more on such a carrier, even on one structure.", "At a charge of −1 the defect can capture an electron from the conduction-band bottom, which frees 1.25 eV. The atoms then move, by 1.8 amu^½ Å in mass-weighted distance, and give 0.20 eV to phonons, so the emission peaks at 1.05 eV. Of that relaxation, 0.06 eV is the correction for the cell's size, mostly for the ions' polarisation beyond it. The motion and its forces are only those within the cell. By the forces that set off that motion, the phonons' mean energy is 37 meV, and so the Huang–Rhys factor is 5.4. That makes the band 0.20 eV wide at half its height in the cold, and 0.26 eV at 300 K. The two states' parabolas cross 1.4 eV up, which is the classical barrier to capture without light. Any error in DD-RSH-CAM's gap passes into these energies. Stiff modes rule the phonons' mean energy, so the Huang–Rhys factor is a lower bound. This isn't the light of a transition within Ag's own d or f shells, which wasn't calculated. This hybrid's light, as it's calculated here, wasn't checked against measurement.", "Where Ag has a partly filled d or f shell, its levels are less sure, since its starting structures and spins come from semilocal functionals, and a hybrid too can misplace such a shell.", "The search can miss holes that are trapped on separate anions, and the hybrid was given a further start for them only where its notes say so, on one choice of atoms. So a state with several holes may lie lower than any here, by some tenths of an eV or more, which would move or add levels on the valence band's side."]}, "run_times": ["HSE06 single point, with a search for lower states, in our DFT code, 2 runs (48 atoms): 66 to 102 s each on 8 vCPUs (AMD EPYC, Intel Xeon).", "HSE06 relaxation, with a search for lower states, in our DFT code, 12 runs (48 atoms): 46 to 950 s each on 8 vCPUs (AMD EPYC, Intel Xeon).", "HSE06 band edges of the host in our DFT code (8 atoms): 6 s on 16 vCPUs (AMD EPYC).", "HSE06 relaxation of the host's own cell in our DFT code (8 atoms): 13 s on 8 vCPUs (AMD EPYC).", "HSE06 band edges of the host in our DFT code (8 atoms): 20 s on 8 vCPUs (Intel Xeon).", "DD-RSH-CAM single point, with a search for lower states, in our DFT code, 2 runs (48 atoms): 91 to 109 s each on 8 vCPUs (AMD EPYC, Intel Xeon).", "DD-RSH-CAM relaxation, with a search for lower states, in our DFT code, 12 runs (48 atoms): 46 to 2,999 s each on 8 vCPUs (AMD EPYC, Intel Xeon).", "DD-RSH-CAM band edges of the host in our DFT code (8 atoms): 7 s on 16 vCPUs (AMD EPYC).", "DD-RSH-CAM relaxation of the host's own cell in our DFT code (8 atoms): 36 s on 8 vCPUs (Intel Xeon).", "DD-RSH-CAM band edges of the host in our DFT code (8 atoms): 10 s on 8 vCPUs (AMD EPYC).", "HSE06 single point of a reference in our DFT code, 2 runs (1 atoms): 9 to 15 s each on 8 vCPUs (AMD EPYC).", "r²SCAN single point, with a search for lower states, in our DFT code, 5 runs (48 atoms): 23 to 63 s each on 8 vCPUs (AMD EPYC).", "r²SCAN single point of a reference in our DFT code, 2 runs (1 atoms): 5 to 10 s each on 8 vCPUs (AMD EPYC, Intel Xeon)."]}